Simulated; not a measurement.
{"subject": "Diffusion of one Nb adatom on Fe(100)", "series": ["Adatoms on Fe(100), in which the adatom changes", "Nb adatoms on metals' bcc (100) faces, in which the substrate's metal changes"], "method": {"RPBE": "Plane-wave PAW in the DFT code, with a cutoff of 420 eV (the middle of a smooth one), 3 × 3 k-points centred on Γ, Gaussian smearing of 0.15 eV extrapolated to zero, and a dipole correction. Spin is collinear, with a free moment. Each site and saddle is converged to 0.03 eV/Å on DFT's own forces, and each saddle's DFT curvature along its path is negative or nearly zero, unless a doubt says otherwise. Forces had an SCF tolerance of 1e-6 eV an atom, which is looser than the default. Each energy had the default, and the program's search for lower electronic states. In a magnetic slab that search keeps the order of the slab's moments.", "r²SCAN+rVV10": "Converged in the same way at its own lattice constant (-0.2%), with a cutoff of 510 eV. Its points began at RPBE's, and it had no search of its own for other sites or paths.", "search": "The learned potential PET-OMat-S v1.0.0, corrected to this case's 20 RPBE points, proposed the structures. From 5 unlike places it found 1 site and traced 1 path between sites, and 2 exchanges with one surface atom, of which DFT followed the lowest if it came within about 0.6 eV of the hops. Every energy here is DFT's, but which sites a saddle joins, and the stability of each point in other directions, rest on that corrected potential.", "left_out": "The energies have no zero-point or thermal part, and no spin–orbit coupling. The cell is neutral, and the surface has no defects but those named."}, "known_errors": ["Against 87 measured barriers on flat faces, mostly of metals, r²SCAN+rVV10's median error is 26% (0.08 eV), more often too high than too low, which misses our mark of 20%. Between cases that share an adatom or a substrate and differ by over 0.1 eV, it has the right order in 169 of 186 pairs, with a mean error of 47% of the mean difference. The measurements have errors too, and those of different laboratories sometimes differ severalfold. On the 67 that all three have, the median errors are 25% in r²SCAN+rVV10, 26% in PBEsol and 19% in RPBE.", "Against 26 measured adsorption energies of metal atoms, nearly all on metals, r²SCAN+rVV10's median error is 26% (0.53 eV; always guessing the measured median gives 15%), and it binds too strongly in 21. That misses our mark of 10%.", "A harder search from other starts, begun on another potential, was made for 24 random cases of this sort. It changed none of 31 barriers by over 0.03 eV, and 2 more had a value in only one of the searches. Rearranged structures are only met by chance, and it met one over 0.1 eV below the usual search's lowest in 1 of those cases. In one its lowest site was 1.6 eV (20%) higher.", "In 15 random cases on flat metals, two more layers with a finer k-mesh and more vacuum changed barriers by a mean of 0.01 eV (2% of their mean size) and at most 0.03 eV, and adsorption energies by a mean of 0.04 eV (1% or less of their mean size) and at most 0.14 eV. In 1 case the larger cell gave no barrier. In one more the two cells' lowest sites were unlike structures, 2.8 eV apart.", "In 11 random cases on flat metals, a wider cell changed barriers by a mean of 0.01 eV (3% of their mean size) and at most 0.07 eV, and adsorption energies by a mean of 0.04 eV (1% of their mean size) and at most 0.11 eV. In one more the two cells' lowest sites were unlike structures, 1.1 eV apart."], "meanings": "An adsorption energy is from the clean slab and the free atom, and is negative where the atom binds. A barrier for hopping is the highest saddle on the lowest route that was found from the adatom's lowest site to a copy of it, less that site's energy. A structure counts as rearranged, and not as a site, if an atom of the slab has left its place, or if the adatom lies over 2 Å below where it would touch the slab from above (by covalent radii). In an exchange the adatom takes a surface atom's place, and that atom becomes the adatom. Its barrier also counts from the lowest site.", "energies_eV": {"barrier for hopping, in the easiest direction": {"RPBE": 0.347, "r²SCAN+rVV10": 0.522}, "barrier for exchange with a surface atom": {"RPBE": 0.717, "r²SCAN+rVV10": 0.938}, "adsorption energy": {"RPBE": -5.537, "r²SCAN+rVV10": -5.387}}, "rates_per_second": {"about": "At 25, 100, 250 and 400 °C, for crossing one copy of that saddle from the site that its barrier counts from, by transition-state theory with no tunnelling or recrossing. Every method takes RPBE's prefactors, which treat the adatom alone, on a held slab, as a quantum harmonic oscillator. The prefactors haven't been checked against measurements, and an error of 0.1 eV in a barrier changes a rate 49-fold at 25 °C and 5.6-fold at 400 °C.", "hopping, in the easiest direction": {"prefactor": "1.6e12, 1.6e12, 1.6e12, 1.6e12 (from vibrations of 2.4, 2.4 and 5.0 THz at the site, and 3.6 and 4.8 THz across the saddle)", "RPBE": "2.2e6, 3.4e7, 7.4e8, 4.1e9", "r²SCAN+rVV10": "2.5e3, 1.5e5, 1.5e7, 2.0e8"}, "exchange with a surface atom": {"prefactor": "1.6e12, 1.6e12, 1.6e12, 1.6e12 (assumed to be that for hopping in the easiest direction, so these rates may be tenfold off or more)", "RPBE": "1.2e0, 3.4e2, 2.0e5, 7.0e6", "r²SCAN+rVV10": "2.3e-4, 3.5e-1, 1.5e3, 1.6e5"}}, "routes_in_RPBE": {"barrier for hopping, in the easiest direction": "Routes of this height span the whole plane. On the corrected potential one of them has 1 move, of 2.9 Å, and advances by (0.0, -2.9) Å.", "barrier for exchange with a surface atom": "On the corrected potential the Fe atom that is pushed out ends 4.1 Å from where the adatom was."}, "sites_and_saddles_in_RPBE": {"lowest site": {"place": "a fourfold hollow", "nearest_neighbours_A": "4 Fe at 2.45, 1 Fe at 2.88", "height_over_the_clean_slab's_outermost_atom_A": 1.43, "most_displaced_atom_of_the_slab": "Fe, by 0.04 Å", "adatom's_Bader_charge_e": 0.35, "adatom's_Hirshfeld_moment_muB_along_the_top_layer's": -1.49, "change_in_the_work_function_eV": -0.27, "atoms_around_the_adatom_A": "Nb 0.00 0.00 0.00; Fe 1.41 1.41 -1.42; Fe -1.41 1.41 -1.42; Fe 1.41 -1.41 -1.42; Fe -1.41 -1.41 -1.42; Fe 0.00 0.00 -2.88; Fe 0.00 2.86 -2.86; Fe 2.86 0.00 -2.86; Fe -2.86 0.00 -2.86; Fe 0.00 -2.86 -2.85"}, "saddle of the hop": {"energy_over_the_lowest_site_eV": 0.347, "place": "a bridge", "nearest_neighbours_A": "2 Fe at 2.20", "height_over_the_clean_slab's_outermost_atom_A": 1.14, "most_displaced_atom_of_the_slab": "Fe, by 0.41 Å", "adatom's_Bader_charge_e": 0.47, "adatom's_Hirshfeld_moment_muB_along_the_top_layer's": -1.1, "change_in_the_work_function_eV": -0.11, "adatom's_rough_share_of_the_motion_along_the_path": 0.76, "atoms_around_the_adatom_A": "Nb 0.00 0.00 0.00; Fe 0.00 1.84 -1.20; Fe 0.00 -1.84 -1.20; Fe -1.36 0.00 -2.53; Fe 1.36 0.00 -2.53; Fe 2.69 -1.39 -1.08; Fe 2.69 1.39 -1.08; Fe -2.69 -1.39 -1.08; Fe -2.69 1.39 -1.08"}, "saddle of the exchange": {"energy_over_the_lowest_site_eV": 0.717, "nearest_neighbours_A": "1 Fe at 2.36, 2 Fe at 2.48, 1 Fe at 2.50, 1 Fe at 2.76", "height_over_the_clean_slab's_outermost_atom_A": 0.74, "most_displaced_atom_of_the_slab": "Fe, by 1.30 Å, with its neighbours 1 Fe at 2.27, 2 Fe at 2.40, 1 Nb at 2.50 Å", "adatom's_Bader_charge_e": 0.45, "adatom's_Hirshfeld_moment_muB_along_the_top_layer's": -1.1, "change_in_the_work_function_eV": 0.07, "adatom's_rough_share_of_the_motion_along_the_path": 0.29, "atoms_around_the_adatom_A": "Nb 0.00 0.00 0.00; Fe 0.53 0.53 -2.24; Fe -0.96 2.16 -0.74; Fe 2.16 -0.96 -0.74; Fe -1.76 -1.76 -0.20; Fe 1.88 1.88 -0.73; Fe -2.26 0.42 -2.01; Fe 0.42 -2.26 -2.01; Fe -0.92 -0.92 -3.66; Fe 3.38 0.53 -2.19; Fe 0.53 3.38 -2.19; Fe -2.39 -2.39 -2.29; Fe -0.92 -3.96 -0.69; Fe -3.96 -0.92 -0.69"}, "end of the exchange": {"nearest_neighbours_A": "1 Fe at 2.47, 2 Fe at 2.55, 1 Fe at 2.57, 1 Fe at 2.59, 2 Fe at 2.89, 2 Fe at 2.91", "height_over_the_clean_slab's_outermost_atom_A": 0.15, "most_displaced_atom_of_the_slab": "Fe, by 2.52 Å, with its neighbours 1 Fe at 2.39, 2 Fe at 2.42, 1 Nb at 2.47 Å", "place": "in the place of the atom that it pushed out", "adatom's_Bader_charge_e": 0.7, "adatom's_Hirshfeld_moment_muB_along_the_top_layer's": -0.98, "change_in_the_work_function_eV": 0.03, "atoms_around_the_adatom_A": "Nb 0.00 0.00 0.00; Fe -1.50 -1.50 1.26; Fe -1.44 1.41 -1.56; Fe 1.42 -1.44 -1.56; Fe 1.43 1.43 -1.58; Fe -1.45 -1.45 -1.58; Fe -0.06 -2.89 -0.10; Fe -2.89 -0.07 -0.11; Fe 0.02 2.91 -0.18; Fe 2.91 0.02 -0.18; Fe -0.01 -0.01 -3.05; Fe 2.82 2.82 -0.15; Fe -2.84 2.79 -0.16; Fe 2.80 -2.84 -0.16; Fe -2.87 -2.88 -0.12; Fe -0.02 2.84 -3.05; Fe 2.85 -0.02 -3.05; Fe -2.87 -0.02 -3.04; Fe -0.02 -2.87 -3.04"}}, "clean_surface": {"work_function_eV": {"RPBE": 3.71, "r²SCAN+rVV10": 3.82}, "top_layer's_d_band_centre_from_the_Fermi_level_eV": {"RPBE": {"Fe": -1.15}}, "largest_Hirshfeld_moment_of_an_atom_muB": {"RPBE": 3.12, "r²SCAN+rVV10": 3.29}}, "free_atom": {"moment_muB": {"RPBE": 5.0, "r²SCAN+rVV10": 5.0}}, "run_times": ["r²SCAN+rVV10 relaxation of a bulk metal in the DFT code (1 atoms): 10 s on 8 vCPUs (AMD EPYC).", "r²SCAN+rVV10 relaxation of a clean slab (96 atoms): 678 s on 16 vCPUs (AMD EPYC).", "RPBE relaxation of a bulk metal in the DFT code (1 atoms): 7 s on 8 vCPUs (AMD EPYC).", "RPBE relaxation of a clean slab, 2 runs (96 atoms): 72 to 321 s each on 16 vCPUs (AMD EPYC).", "search for sites and paths on the learned potential PET-OMat-S v1.0.0 (97 atoms): 298 s on 8 vCPUs (Intel Xeon).", "RPBE single points that steer the search in the DFT code, 3 runs (97 atoms): 25 to 36 s each on one H100.", "search for sites and paths on the learned potential PET-OMat-S v1.0.0, corrected to the DFT points so far, 2 runs (97 atoms): 158 to 208 s each on 8 vCPUs (AMD EPYC, Intel Xeon).", "RPBE points that settle a minimum, and its search for lower states, in the DFT code, 2 runs (97 atoms): 49 to 64 s each on one H100.", "RPBE points that settle a saddle, and its search for lower states, in the DFT code, 2 runs (97 atoms): 66 to 72 s each on one H100.", "RPBE single point of a clean slab, with the search for lower states, in the DFT code (96 atoms): 370 s on 16 vCPUs (AMD EPYC).", "RPBE states of a free atom in the DFT code (1 atoms): 17 s on 8 vCPUs (AMD EPYC).", "RPBE single points for the adatom's vibrations in the DFT code, 2 runs (97 atoms): 38 to 47 s each on one H100.", "r²SCAN+rVV10 single point of a clean slab, with the search for lower states, in the DFT code (96 atoms): 722 s on 16 vCPUs (AMD EPYC).", "r²SCAN+rVV10 states of a free atom in the DFT code (1 atoms): 89 s on 8 vCPUs (AMD EPYC).", "r²SCAN+rVV10 points that settle a minimum, and its search for lower states, in the DFT code (97 atoms): 92 s on one H100.", "r²SCAN+rVV10 points that settle a saddle, and its search for lower states, in the DFT code, 2 runs (97 atoms): 111 to 114 s each on one H100."]}